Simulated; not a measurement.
{"formula": "LaCuAl3", "space_group": "I4mm", "property": "surface energy and work function", "of": {"face": "(0 0 1)", "terminations": ["La, with Al at 1.00 Å beneath it as cut", "Cu, with 2 Al at 1.23 Å beneath it as cut"]}, "method": {"name": "r²SCAN on a slab", "program": "dft", "known_error": "In our r²SCAN tests, work functions were 0.2 eV too low on average and up to 0.7 (37 faces of 16 crystals), and five elements' mean surface energies within 21% of measurement; compounds' are untested."}, "notes": ["The surface stress is rough: in our test on one face of a metal, it went from 0.8 to 1.9 N/m with the mesh and the thickness.", "The cut breaks 21.8 La–Al (3.42 Å), 21.8 La–Cu (3.35 Å) and 5.4 Cu–Al (2.43 Å) bonds per nm², for the two new faces together.", "The slab's two sides differ, so its energy and stress are their means, and any pair of numbers is in the order of the terminations.", "The slab is bare and stoichiometric. A learned potential (PET-OMat) chose its cut and starting positions, from which r²SCAN relaxed it, with its middle held. A reconstruction may have been missed, and no other thickness was tried."], "structure": {"cell": {"a": 4.286, "c": 10.669}, "sites": [["La", "2a", 0, 0, 0], ["Cu", "2a", 0, 0, 0.3655], ["Al", "2a", 0, 0, 0.5937], ["Al", "4b", 0, 0.5, 0.25]], "relaxed_in": "r²SCAN", "starting_structure": "a calculated one from the Materials Project", "slab": {"atoms": 15, "thickness_A": 16.0, "surface_cell": {"a": 4.29, "b": 4.29, "gamma": 90.0}}}, "values": {"mean_surface_energy_J_per_m2": 1.46, "work_function_eV": [2.69, 4.49], "mean_tensile_surface_stress_averaged_over_directions_N_per_m": 0.4, "outer_atoms_move_out_from_slab_middle_A": [{"La": -0.19}, {"Cu": -0.09}]}, "ground_state": {"method": "r²SCAN", "program": "dft", "energy_above_hull_meV_per_atom": 0, "magnetic_order": "none"}, "run_times": {"this_property": ["The learned potential PET-OMat, first guess at the structure, which DFT may not use (5 atoms): 9 s on 4 vCPUs (Intel Xeon).", "The learned potential PET-OMat, screening and relaxations of candidate slabs, 3 runs (at most 112 atoms): from 30 s (1 face) to 1.8 min (12 faces) on 16 vCPUs, summing to 2.9 min.", "r²SCAN relaxation in a fixed cell (30 atoms, 36 k-points, cell with vacuum, 5 steps): 1.8 min on 4 vCPUs (Intel Xeon 6975P-C).", "r²SCAN relaxation in a fixed cell, 3 runs (cell with vacuum): from 10 s (15 atoms, 81 k-points, 5 steps) to 41 s (40 atoms, 36 k-points, 4 steps) on 16 vCPUs (AMD EPYC), summing to 77 s.", "r²SCAN single point, 4 runs: from 24 s (20 atoms, 169 k-points, cell with vacuum) to 46 s (30 atoms, 81 k-points, cell with vacuum) on 16 vCPUs, summing to 2.4 min.", "r²SCAN single point, 4 runs: from 25 s (5 atoms, 13×13×13 k-mesh) to 2.2 min (5 atoms, 2,025 k-points) on 4 vCPUs (Intel Xeon), summing to 5.5 min.", "Together these used 2.2 vCPU-hours.", "These runs were for 4 cuts of its faces together."]}}